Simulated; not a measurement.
{"formula": "Ni5SnTe2", "space_group": "I4/mmm", "property": "Bader charges", "method": {"name": "r²SCAN+rVV10, with Bader's analysis of the density", "program": "our DFT code", "known_error": "In our tests on over 100 crystals, our DFT code's and VASP's mean charges of an element differed by 0.01 e in the median, and by about 0.3 e at most, in perchlorates, where our DFT code's match a calculation with all the electrons."}, "notes": ["Sites are numbered by element in the order of the structure's list, and are given only where an element's atoms differ by 0.05 e or more.", "A Bader charge is not an oxidation state: in a salt it's usually smaller, and in an alloy it also counts how the atoms share the space.", "Our own script averages the atoms' charges, and gives any maximum of the density on a bond between two like atoms of a non-metal or metalloid to those atoms.", "Electrons between the atoms, as in an electride, count as an atom's unless the density has a maximum there.", "The values leave out spin–orbit coupling."], "caution": "The crystal's structure or ground state is in some doubt; see the notes after the results.", "values": {"mean_charges_e": {"Ni": -0.09, "Sn": 0.55, "Te": -0.04}, "charges_of_unlike_sites_e": {"Ni1": -0.18, "Ni2": -0.07}, "mean_basin_volumes_Å3": {"Ni": 12.2, "Sn": 14.9, "Te": 29.4}}, "structure": {"cell": {"a": 3.725, "c": 19.387}, "sites": [["Ni", "2a", 0, 0, 0], ["Ni", "8g", 0, 0.5, 0.0928], ["Sn", "2b", 0, 0, 0.5], ["Te", "4e", 0, 0, 0.1773]], "relaxed_in": "r²SCAN+rVV10", "starting_structure": "a calculated one from the Alexandria database"}, "ground_state": {"method": "r²SCAN+rVV10", "program": "our DFT code", "energy_above_hull_meV_per_atom": 0, "magnetic_order": "antiferromagnetic", "kind_of_order_is_decided_in_this_method": false}, "notes_on_the_results": {"notes": ["The remaining notes are on the crystal's structure and ground state.", "The magnetic order is undecided, since the lowest states are too close to rank with confidence. Only some starts reach its moments, and DFT often gives such a metal moments that the real one lacks, so this one's may not be real."]}, "run_times": {"this_property": ["Our DFT code, r²SCAN+rVV10 single point with Bader charges (8 atoms, 675 k-points, spin-polarised): 56 s on 16 vCPUs (AMD EPYC)."]}}